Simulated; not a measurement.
{"step": "Co(CH2CHCH2)(CO)3* → Co(CO)3* + CH2CHCH2*", "covered_by": "Si*, 22 in the cell, or 14.1 a nm²", "face": "CoSi(100)", "about": "Part of a network of reactions for the thermal atomic layer deposition of CoSi on itself. The slab was cut from the crystal at rev-vdW-DF2's lattice (a = 4.419 Å), and is 7.5 Å thick, with its lowest 50% of atoms held and Co and Si outermost. In rev-vdW-DF2 it had the lowest surface energy, by only 1 to 3%, of 29 endings of 6 low-index faces that aren't polar, each in its smallest cell, at chemical potentials midway between those of the film's equilibria with its two neighbouring solids. In rev-vdW-DF2's tests of this slab with Cl, CO and an adatom, a finer k-mesh than the energies' moved an energy of adsorption by up to 0.008 eV (0.5%), a wider cell (where the site was the same) by 0.005 eV (0.3%), and more held layers by 0.01 eV (0.7%), where the percentages are of those energies' mean size. The clean slab has no moment in rev-vdW-DF2, but r²SCAN+rVV10 has a magnetic state that is 20 meV an atom lower, which isn't used.", "method": "Plane-wave PAW DFT in our DFT code. rev-vdW-DF2 made the structures and vibrations, from starts that learned potentials proposed, and r²SCAN+rVV10, optB88-vdW and RPBE are single points on those structures. optB88-vdW is close kin to rev-vdW-DF2, so their agreement shows little. RPBE has no dispersion, so it binds large fragments too weakly, to the slab and to each other. A star marks what is adsorbed. Energies are electronic, with no zero-point energy unless they say so. PET-MAD ran with D3 dispersion. The slab is Co64Si64, with its lowest 64 atoms held, in a cell of 1.56 nm² by 30 Å, with a dipole correction. Its k-mesh is 2×2 shifted for structures and 2×2 shifted for energies, which are extrapolated from a Gaussian smearing of 0.2 eV. Each energy had a search for lower electronic states. rev-vdW-DF2's also tested for a magnet, and the other methods have spin only where it found one. In a bond or a structure the slab's atoms are marked (s) and the layer's (l), and z is from the slab's highest atom under the layer alone. Atoms count as bonded within 1.22 times the sum of their covalent radii plus 0.1 Å, and hollows of different stacking aren't told apart. Wavenumbers are with the slab held still, so by the reduced mass the stretch of a bond to one of its atoms is too low, by up to about half where that atom is much the lighter. The layer is held still too, so the stretch of a heavy atom's bond to one of its light atoms can be several times too low. The layer serves as the surface. Its atoms stay near their places in the lowest arrangement found in which all touch the slab, and none of the slab's moves by over about 1.8 Å. Each energy is taken against that layer alone. Whatever the equation names is added to the whole layer. Whether such a layer would form, or last at a process's temperature, isn't tested here. Each reactant and product is at its lowest found, in a cell of its own with the whole layer. But Co(CH2CHCH2)(CO)3* was sought by landing the free molecule, so a lower form may lie behind a barrier. A path may pass through such a form, and the values still count from the given one.", "the_layer_alone_in_rev-vdW-DF2": {"copies_by_their_bonds": {"Si to 1 Co and 1 Si": 10, "Si to 2 Co and 2 Si": 4, "Si to 2 Co and 3 Si": 2, "Si to 1 Co": 2, "Si to 2 Co and 1 Si": 2, "Si to 1 Si": 2}, "contacts_of_bonding_length_between_copies": {"Si–Si": 30}}, "search": "The learned potential PET-MAD began 64 scans, and refined the lowest. Another search began from a low pose of Co(CH2CHCH2)(CO)3* that DFT had relaxed. DFT tried only the lowest few paths, and a lower one may exist. Moves between sites are taken to be faster than the step.", "known_errors": ["Against 15 barriers of small molecules on Ru, Rh, Ir and NiAl, derived from measurements (three are those of functionals that match molecular beams, one of them RPBE), the mean absolute error was 0.41 eV (46% of the mean size) in rev-vdW-DF2, 0.50 (55%) in r²SCAN+rVV10, 0.35 (39%) in optB88-vdW and 0.16 (18%) in RPBE. On average rev-vdW-DF2 put the 7 from the gas 0.56 eV (77%) too low, the 5 splittings on the surface 0.29 eV (31%) too low and the 3 recombinations 0.28 eV (22%) too high. In rev-vdW-DF2, 29 differences between them of over 0.2 eV (0.87 on average) were 58% off, and 86% had the right sign. So rev-vdW-DF2 missed our pass mark (0.2 eV and 25%, with differences under 50% off and 85% right in sign). RPBE met it. Trends between faces are barely tested. No measured case had a halogen, a precursor or a large ligand, or was on Mo or a silicide.", "In all 26 whole reactions that were checked against tabulated enthalpies (of metal halides, carbonyls and RuO₄), all four methods put the way from the gaseous precursor to the film too far uphill, by a mean 1.6 to 1.9 eV a molecule (47% to 57% of the mean size). Their spread doesn't show this error, and how it's shared among the steps is unknown.", "That check is of clean faces. Among spectators only two values were checked, water's binding among O on Ru and CO's barrier to burning among O on Rh (with 0.44 of a layer, against the measured 0.5), and the mean absolute error was 0.18 eV (20% of the mean size) in rev-vdW-DF2, 0.33 (37%) in r²SCAN+rVV10, 0.18 (21%) in optB88-vdW and 0.27 (30%) in RPBE. These are too few for a pass.", "A lower arrangement may exist. A fragment that is no step's reactant has seldom had such a start.", "Of 161 random states and tops on covered faces, a search twice as long from another seed found one lower by over 0.1 eV for 29 (18%), by 1.12 eV at most, and only a higher one for 25. It found one for 1 of the 2 that had none.", "In 14 random cases with no spin in the narrower cells, VASP's r²SCAN+rVV10 gave the saddles' heights over their two ends within 0.008 eV of this program's on average (1.0% of their mean size), and 0.04 eV at worst."], "outcome": "The top is a saddle that was converged on DFT's forces, with a negative curvature along its mode. DFT relaxations from its two sides gave the structures before and after it. Those could stop at 0.05 eV/Å, so either may be a shelf and no true minimum.", "top_above_the_reactants_eV": {"covered": {"rev-vdW-DF2": 0.08, "r²SCAN+rVV10": 0.09, "optB88-vdW": 0.03, "RPBE": -0.07, "range": "0.16 eV, of values near zero (0.06 eV without RPBE)"}, "clean": {"rev-vdW-DF2": 1.17, "r²SCAN+rVV10": 1.34, "optB88-vdW": 1.11, "RPBE": 1.1}}, "top_above_the_free_molecule_eV": {"covered": {"rev-vdW-DF2": -0.99, "r²SCAN+rVV10": -1.09, "optB88-vdW": -1.23, "RPBE": 0.3, "range": "1.53 eV, 170% of their mean size (0.24 eV without RPBE)", "signs": "differ, but only by RPBE's"}, "clean": {"rev-vdW-DF2": -0.84, "r²SCAN+rVV10": -1.0, "optB88-vdW": -0.83, "RPBE": 0.93}}, "rise_of_the_top_from_the_clean_face_eV": {"rev-vdW-DF2": -0.15, "r²SCAN+rVV10": -0.09, "optB88-vdW": -0.4, "RPBE": -0.62, "range": "0.53 eV, 168% of their mean size (0.31 eV without RPBE)", "signs": "agree"}, "rates": {"about": "By transition-state theory, at kT/h over the highest in free energy of the top and the two sides, with no tunnelling, diffusion or count of equivalent paths. Where two fragments meet, a constant is per site, and is to be multiplied by both coverages. The adsorbate's atoms vibrate harmonically on a rigid slab, with imaginary modes and those under 50 cm⁻¹ raised to that, which understates the entropy of what is loosely bound. They leave out the layer's own vibrations and the entropy of its arrangements. The products apart have no energy here, so no rise to them is counted.", "°C": [200, 300, 400], "forward": {"rev-vdW-DF2_zero_point_change_to_the_top_eV": -0.02, "rev-vdW-DF2_prefactor_over_the_top_at_300_°C_per_s": "1.4e+13", "log10_rate_constant_per_s": {"rev-vdW-DF2": [12.5, 12.6, 12.8], "r²SCAN+rVV10": [12.4, 12.6, 12.7], "optB88-vdW": [13.0, 13.1, 13.1], "RPBE": [13.0, 13.1, 13.1], "range": [0.6, 0.5, 0.4], "range_without_RPBE": [0.6, 0.5, 0.4]}}, "from_the_gas": {"about": "Of an ideal gas that is trapped at every collision, and then either leaves or takes this step, on 15 sites a nm².", "collisions_per_site_and_s_at_10_Pa": [6000.0, 5400.0, 5000.0], "log10_chance_per_collision": {"rev-vdW-DF2": [0.0, 0.0, 0.0], "r²SCAN+rVV10": [0.0, 0.0, 0.0], "optB88-vdW": [0.0, 0.0, 0.0], "RPBE": [-10.5, -9.6, -9.0], "range": [10.5, 9.6, 9.0], "range_without_RPBE": [0.0, 0.0, 0.0]}}}, "in_rev-vdW-DF2": {"apart": {"Co(CH2CHCH2)(CO)3*": "Co to 2 Si; C to 1 Si (×2)"}, "along_the_path": {"before": {"eV_against_the_top_on_the_structures_mesh": -0.08, "parting_Co1–C2_Å": 2.13, "bonded": "Co to 2 Si; C to 1 Si (×2)"}, "top": {"eV_against_the_top_on_the_structures_mesh": 0.0, "parting_Co1–C2_Å": 2.49, "bonded": "Co to 2 Si; C to 1 Si (×2)"}, "after": {"eV_against_the_top_on_the_structures_mesh": -0.62, "parting_Co1–C2_Å": 4.16, "bonded": "Co to 2 Si; C to 1 Si"}}, "at_the_top": {"bonds_to_the_slab_Å": {"Co1–Si(l)": [2.34, 2.47], "C7–Si(l)": [1.92], "C14–Si(l)": [2.04]}, "own_bonds_Å": {"C2–C5": 1.36, "C5–C7": 1.48, "Co1–C10": 1.78, "C10–O11": 1.16, "Co1–C12": 1.78, "C12–O13": 1.16, "Co1–C14": 2.03, "C14–O15": 1.19}, "bader_charge_e": -1.32, "bader_charges_e": {"Co1": 0.36, "C2": -0.07, "C5": -0.04, "C7": -0.61, "C10": 0.87, "O11": -1.13, "C12": 0.9, "O13": -1.12, "C14": 0.45, "O15": -1.09}, "work_function_eV": {"the_layer_alone": 4.49, "with_it": 4.38}, "wavenumbers_cm-1": "98i 33 53 68 84 88 108 110 122 139 172 195 215 271 287 377 414 422 445 455 469 490 527 556 589 710 737 905 925 971 1015 1090 1178 1263 1370 1415 1548 1691 1938 1976 2918 2975 3032 3059 3150", "structure_Å": "Co1 0.00 0.00 3.76; C2 0.93 0.82 5.91; H3 0.33 1.69 6.17; H4 0.70 -0.09 6.46; C5 2.11 0.98 5.26; H6 2.78 0.12 5.14; C7 2.62 2.29 4.77; H8 1.94 3.11 5.05; H9 3.61 2.50 5.21; C10 -1.07 1.38 4.10; O11 -1.75 2.28 4.34; C12 0.43 -1.55 4.52; O13 0.76 -2.55 5.01; C14 -1.75 -0.95 3.34; O15 -2.41 -1.42 4.22; Si(l) 1.02 -0.93 1.87; Si(l) 0.80 1.48 1.94; Si(l) 2.87 2.31 2.87; Si(l) -2.63 -1.10 1.51"}}, "notes": ["Where a top lies below the reactants or the products, the barrier is only the rise to the higher of those.", "In RPBE the reactant lies above the free molecule at this structure, so barriers and rates from that state mean little there."], "doubts": ["Some of these results are doubtful; see the notes after them."], "notes_on_the_results": {"doubts": ["Co(CH2CHCH2)(CO)3* moves an atom of the slab or the layer by 0.99 Å, so it doesn't simply lie on the face as that was cut.", "Co(CH2CHCH2)(CO)3* on the clean face has a moment, but r²SCAN+rVV10 would make the whole slab a magnet. So that method ran without spin, and its energy includes rev-vdW-DF2's change with spin, of -0.00 eV.", "In rev-vdW-DF2 2 of 6 starts of Co(CH2CHCH2)(CO)3* on the clean face didn't stay as they were. The lowest of those became Co(CH2CHCH2)(CO)2* + CO*, 0.00 eV below the given state, which may be short-lived.", "The top moves an atom of the slab or the layer by 0.97 Å, so it doesn't simply lie on the face as that was cut."]}, "run_times": ["a search for a fragment's layers with the learned potential PET-MAD (160 atoms): 7,965 s on 16 vCPUs (AMD EPYC).", "anneals by molecular dynamics, and relaxations with a learned potential, and not DFT (150 atoms): 121 s on one shared H100.", "relaxations with a learned potential, and not DFT (150 atoms): 2 s on one shared H100.", "rev-vdW-DF2 relaxation of a slab in our DFT code, 5 runs (150 atoms): 144 to 285 s each on 16 vCPUs (AMD EPYC).", "rev-vdW-DF2 single point on a slab in our DFT code, with a search for lower electronic states, 4 runs (150 to 165 atoms): 52 to 1,155 s each on 16 vCPUs (AMD EPYC).", "a search for a fragment's poses with the learned potential PET-MAD (165 atoms): 1,883 s on 16 vCPUs (Intel Xeon).", "a search for a step's saddles with the learned potential PET-MAD, 3 runs (165 atoms): 2,643 to 7,035 s each on 16 vCPUs (AMD EPYC, Intel Xeon).", "rev-vdW-DF2 search for a saddle and its ends in our DFT code, with the learned potential PET-MAD choosing the steps, 3 runs (165 atoms): 2,506 to 37,546 s each on 16 vCPUs (AMD EPYC 9755, Intel Xeon).", "r²SCAN+rVV10 single point on a slab in our DFT code, with a search for lower electronic states, 2 runs (150 to 165 atoms): 395 to 496 s each on 16 vCPUs (AMD EPYC, Intel Xeon).", "optB88-vdW single point on a slab in our DFT code, with a search for lower electronic states, 2 runs (150 to 165 atoms): 60 to 72 s each on 16 vCPUs (AMD EPYC).", "RPBE single point on a slab in our DFT code, with a search for lower electronic states, 2 runs (150 to 165 atoms): 80 to 126 s each on 16 vCPUs (Intel Xeon).", "rev-vdW-DF2 force constants of an adsorbate by finite differences in our DFT code, 3 runs (165 atoms): 1,121 to 2,969 s each on 16 vCPUs (AMD EPYC, AMD EPYC 9755, Intel Xeon Platinum 8488C)."]}